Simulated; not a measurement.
{"formula": "CuRh2S4", "space_group": "Fd-3m", "property": "sound speeds, the Debye temperature, and rough estimates of the thermal conductivity", "method": {"name": "Christoffel's equation for sound, starting from the crystal as relaxed in PBE+D3", "program": "dft", "run_in": "PBE+D3", "by_quantity": ["Debye temperature, longitudinal speed of sound, transverse speed of sound: PBE+D3, from the elastic constants"], "in_general": "The elastic constants, from strained cells in the ground state's own method, give the speeds and the Debye temperature. Cahill's model gives the conductivity of a glass, and Slack's formula a rough one for the crystal, with no scattering calculated and the anharmonicity guessed from Poisson's ratio. In our test on 51 measured crystals, with r²SCAN's elastic constants, Slack's was typically off by a factor of 2.6, either way. The ground state's own program gives the stresses. Our own scripts fit the elastic constants to them, and apply the published formulas."}, "values": {"longitudinal_sound_speed_of_a_polycrystal_in_km/s": 5.42, "shear_sound_speed_of_a_polycrystal_in_km/s": 2.43, "Debye_mean_of_the_sound_speeds_in_km/s": 2.74, "highest_sound_speed_in_any_direction_in_km/s": 5.58, "lowest_sound_speed_in_any_direction_in_km/s": 2.27, "acoustic_impedance_of_a_polycrystal_in_MRayl": 30.9, "Debye_temperature_from_the_elastic_constants_in_K": 320, "least_lattice_thermal_conductivity_at_300_K_by_Cahill's_model_in_W/(m_K)": 0.79, "lattice_thermal_conductivity_at_300_K_by_Slack's_formula_in_W/(m_K)": null}, "structure": {"origin_choice": 2, "cell": {"a": 9.749}, "sites": [["Cu", "8a", 0.125, 0.125, 0.125], ["Rh", "16d", 0.5, 0.5, 0.5], ["S", "32e", 0.2585, 0.2585, 0.2585]], "relaxed_in": "PBE+D3", "starting_structure": "a measured one from the Crystallography Open Database"}, "notes_on_the_results": {"notes": ["Sound, from the elastic constants by the DFT code's PBE+D3: in a polycrystal 5.42 km/s lengthwise and 2.43 in shear, from a bulk modulus of 123 GPa, a shear modulus of 33.7 GPa and a density of 5.70 g/cm³. Its acoustic impedance is 30.9 MRayl.", "The three waves' speeds in km/s are 5.58, 2.27 and 2.27 along a. Over all directions they range from 2.27 to 5.58.", "Debye temperature: 320 K, from a mean speed of 2.74 km/s, which is over the single crystal's directions and weights the slowest waves most.", "Cahill's model gives 0.79 W/(m K) at 300 K for the conductivity that its lattice would have as a glass, which is roughly the least that it could have.", "In PBE+D3 it is a metal, whose electrons carry and scatter heat, so Slack's estimate is left out."]}, "run_times": {"this_calculation": ["PBE+D3 relaxation in a fixed cell for the elastic constants, 2 runs (14 atoms, 10×10×10 k-mesh): 58 s (4 steps) and 62 s (6 steps) on 16 vCPUs (AMD EPYC)."]}}